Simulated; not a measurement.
{"formula": "RbScCr2O8", "space_group": "P-3m1", "property": "electric field gradients and quadrupole couplings", "method": {"name": "r²SCAN", "program": "dft", "known_error": "In our tests on 74 crystals, 83 quadrupole couplings of various elements lay typically 10% from the measured ones, and within 25% four times in five, though small ones can be far off."}, "notes": ["The gradients are for atoms at rest. Vzz is the tensor's principal value of largest size. A coupling is the size of eQVzz/h, for the isotope's tabulated quadrupole moment Q (Stone, IAEA, INDC(NDS)-0833, 2021). A site's number counts its element's sites in the structure's order.", "The remaining notes are on the crystal's structure and ground state.", "In a chromate or an alkali metal's vanadate, the gap in r²SCAN can be too wide, as four were by 15 to 23% in our tests."], "structure": {"cell": {"a": 5.569, "c": 7.638}, "sites": [["Rb", "1a", 0, 0, 0], ["Sc", "1b", 0, 0, 0.5], ["Cr", "2d", "1/3", "2/3", 0.2643], ["O", "2d", "1/3", "2/3", 0.0555], ["O", "6i", 0.1713, 0.8287, 0.3342]], "relaxed_in": "r²SCAN", "starting_structure": "a calculated one from the Materials Cloud three-dimensional crystals database, as copied in the data set Massive Atomic Diversity"}, "values": {"sites": {"Rb": {"Vzz_1e21_V_per_m2": -3.22, "asymmetry": 0.0, "isotope": "87Rb", "quadrupole_coupling_size_MHz": 10.4, "highest_NQR_line_MHz": 5.19}, "Sc": {"Vzz_1e21_V_per_m2": -1.09, "asymmetry": 0.0, "Vzz_axis": "along c", "isotope": "45Sc", "quadrupole_coupling_size_MHz": 5.81, "highest_NQR_line_MHz": 1.25}, "Cr": {"Vzz_1e21_V_per_m2": -0.27, "asymmetry": 0.0, "isotope": "53Cr", "quadrupole_coupling_size_MHz": 0.996, "highest_NQR_line_MHz": 0.498}, "O1": {"Vzz_1e21_V_per_m2": 2.41, "asymmetry": 0.0, "isotope": "17O", "quadrupole_coupling_size_MHz": 1.49, "highest_NQR_line_MHz": 0.448}, "O2": {"Vzz_1e21_V_per_m2": 4.04, "asymmetry": 0.56, "isotope": "17O", "quadrupole_coupling_size_MHz": 2.5, "highest_NQR_line_MHz": 0.71}}}, "ground_state": {"method": "r²SCAN", "program": "dft", "energy_above_hull_meV_per_atom": 0, "magnetic_order": "none"}, "run_times": {"this_property": ["r²SCAN single point with electric field gradients (12 atoms, 240 k-points): 11 s on 4 vCPUs (AMD EPYC)."]}}